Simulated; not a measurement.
{"formula": "Ca3SbBO3", "space_group": "P6_3/mmc", "property": "point defect", "of": {"defect": "Ca vacancy", "site": ["Ca", "4f", "1/3", "2/3", 0.6135]}, "method": {"name": "HSE06 supercell at one k-point, with the atoms held where r²SCAN left them after a search in PBEsol, and corrected for its size", "program": "VASP 6.6.1, with our DFT code for the band gap and the permittivities, and pydefect 0.10.1 for the correction", "known_error": "This sort of defect wasn't checked systematically, but donors' levels deeper than 0.1 eV were 0.3 eV from measured ones on average, and anion vacancies' 0.5 eV; it binds localised holes less deeply than our study in r²SCAN, by up to 2 eV in the widest gaps."}, "notes": ["The remaining notes are on the crystal's structure and ground state.", "The gap in r²SCAN is typically 20 to 30% too narrow, by our tests.", "With spin–orbit coupling a gap in r²SCAN is usually too narrow, so it needn't be nearer the real one than the gap without."], "caution": "Some of these results are doubtful; see the notes after them.", "structure": {"cell": {"a": 5.132, "c": 12.781}, "sites": [["Ca", "2b", 0, 0, 0.25], ["Ca", "4f", "1/3", "2/3", 0.6135], ["Sb", "2a", 0, 0, 0], ["B", "2c", "1/3", "2/3", 0.25], ["O", "6h", 0.4879, 0.9758, 0.25]], "relaxed_in": "r²SCAN", "starting_structure": "a calculated one, made by putting other elements into a structure from the Materials Project or the Crystallography Open Database and relaxing it with the learned potential PET-OMat"}, "values": {"host_band_gap_eV": 2.89, "stable_charges": [0, -1, -2], "further_charges_may_be_stable": true, "transition_levels": [{"charges": "0/-1", "above_valence_band_eV": null, "below_conduction_band_eV": null}, {"charges": "-1/-2", "above_valence_band_eV": 0.71, "below_conduction_band_eV": 2.19}]}, "ground_state": {"method": "r²SCAN", "program": "our DFT code", "energy_above_hull_meV_per_atom": 0, "magnetic_order": "none"}, "notes_on_the_results": {"notes": ["Charges from +4 to −2 were calculated, in a supercell of 64 atoms whose images lie 10.3 Å apart. There, at one mean-value k-point, away from Γ, VASP relaxed 29 defect structures with PBEsol, and then, with r²SCAN, the best at each charge that the defect held. A relaxation stops, often at its first step in the second functional, once it is predicted to gain under 4 meV more in the first or 8 meV in the second, and that gain is counted. One that runs out of steps may have up to 50 meV left. The size correction (after Kumagai and Oba) uses a static permittivity of 10.0 to 13.8 by axis. Of two sites it is on the one that is lowest at a charge of −2, by 0.00 eV in PBEsol. Its other charges were started only there, and on another site its levels may differ.", "VASP then ran HSE06 on three of the defect's structures and on the perfect cell, with the atoms held. Those are the states that were stable in r²SCAN or might become so, and the hybrid hasn't tested any other charge. The valence-band top is the perfect cell's highest level, moved by r²SCAN's step from its k-point to the true top, and the gap of 2.9 eV is HSE06's by our DFT code. These values leave out spin–orbit coupling, which narrows the ground state's gap by 0.16 eV.", "As the Fermi level rises through the gap, the defect's charge goes from 0 to −1, then −2. (0/−1) isn't settled: at a charge of 0, a further hole may well be held like the one before it, but this method can't show by how much. (−1/−2) lies 0.71 eV above the valence-band top and 2.19 eV below the conduction-band bottom. It isn't known whether the defect can turn positive.", "Counting from the valence-band top, the study from r²SCAN's energies, in the same gap, has (0/−1) not settled; (−1/−2) at 1.12 eV. That study's energy at a charge of −1 isn't plain r²SCAN's, whose self-interaction tends to spread a carrier. The trapped hole's energy is taken from its orbital, as calculated in the same structure without that carrier.", "At a charge of −2, its 3 nearest O (at first 2.36 Å away) move about 0.25 Å outwards. At a charge of −1, with one unpaired electron and 77% of the atoms' spin on two Sb, its 3 nearest O (at first 2.36 Å away) move about 0.3 Å outwards.", "With self-interaction taken out, the study in r²SCAN traps a hole 1.12 eV from the valence-band top, at a charge of −1. Methods can differ by half an eV or more on such a carrier, even on one structure.", "At a charge of +2 and +1 at least one starting structure didn't settle, or rearranged the whole cell, and is left out. At a charge of 0 or above, the vacancy's holes can bond the anions around it in many ways. So further starting structures brought those anions together, or moved one towards the empty site. The most promising new structures, if any, were also relaxed in r²SCAN, and count where it finds them clearly lower. A still lower one isn't ruled out.", "HSE06 often makes so wide a gap too narrow, by a few tenths of an eV or, in the widest, by over 2 eV, so levels may lie further from one edge or both than is given, and one just inside the true gap may be missed."]}, "run_times": {"this_property": ["Our DFT code, r²SCAN single point (16 atoms, 50 k-points): 10 s on 4 vCPUs (Intel Xeon).", "Our DFT code, HSE06 single point with band energies (16 atoms, 50 k-points, bands at 1 k-point): 49 s on 16 vCPUs (Intel Xeon).", "Our DFT code, r²SCAN single point with band energies (16 atoms, 108 k-points, bands at 4 k-points): 16 s on 4 vCPUs (Intel Xeon).", "Our DFT code, r²SCAN DFPT Γ-point phonons, permittivity and Born charges with their ground state (16 atoms, 81 k-points, further k-points of its own for the field's response): 46 s on 16 vCPUs (AMD EPYC).", "pydefect, finite-size charge corrections, 36 runs: 1 to 9 s each on 4 vCPUs, summing to 1.7 min.", "Its runs, timed or not, include those on the perfect crystal, and the semilocal search for the defect's structures."]}}